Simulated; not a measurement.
{"layers_of": "CH", "formula": "CH", "series": "Only the coverage changes.", "face": "Al₃Ta(110)", "about": "Part of a network of reactions for the thermal atomic layer deposition of Al3Ta on itself. The slab was cut from the crystal at rev-vdW-DF2's lattice (a = 3.846, c = 8.550 Å), and is 8.1 Å thick, with its lowest 57% of atoms held and Al outermost. In rev-vdW-DF2 it had the lowest surface energy of 23 endings of 9 low-index faces that aren't polar, each in its smallest cell, at chemical potentials midway between those of the film's equilibria with its two neighbouring solids. In rev-vdW-DF2's tests of this slab with Cl, CO and an adatom, a finer k-mesh than the energies' moved an energy of adsorption by up to 0.01 eV (0.7%), a wider cell (where the site was the same) by 0.01 eV (0.6%), and more held layers by 0.04 eV (2.3%), where the percentages are of those energies' mean size.", "method": "Plane-wave PAW DFT in our DFT code. rev-vdW-DF2 made the structures and vibrations, from starts that learned potentials proposed, and r²SCAN+rVV10, optB88-vdW and RPBE are single points on those structures. optB88-vdW is close kin to rev-vdW-DF2, so their agreement shows little. RPBE has no dispersion, so it binds large fragments too weakly, to the slab and to each other. A star marks what is adsorbed. Energies are electronic, with no zero-point energy unless they say so. PET-MAD ran with D3 dispersion. The slab is Al66Ta18, with its lowest 48 atoms held, in a cell of 1.40 nm² by 25 Å, with a dipole correction. Its k-mesh is 2×2 shifted for structures and 3×3 for energies, which are extrapolated from a Gaussian smearing of 0.2 eV. Each energy had a search for lower electronic states. rev-vdW-DF2's also tested for a magnet, and the other methods have spin only where it found one. Each layer is the lowest that was found with every copy whole and touching the slab, and with no atom of the slab over about 1.8 Å from its site. It has to repeat with the cell, so an order that doesn't fit is missed. Copies may not come within bonding distance, of about 1.25 single bonds, except by metal, Si or B atoms, or as bare P. Nothing here tests a layer against breaking up, or against a compound of the film.", "known_errors": ["Against 9 binding energies of H, O and small molecules on Ru, Rh and Ir, derived from measurements, the mean absolute error was 0.33 eV (29% of the mean size) in rev-vdW-DF2, 0.49 (43%) in r²SCAN+rVV10, 0.33 (29%) in optB88-vdW and 0.29 (25%) in RPBE. In rev-vdW-DF2, all of them were too strong. RPBE's error is mostly that of NH₃ and two alkanes, which it binds too weakly or not at all. In rev-vdW-DF2, 7 differences between them of over 0.2 eV (0.61 on average) were 25% off, and 100% had the right sign. So rev-vdW-DF2 missed our pass mark (0.2 eV and 25%, with differences under 50% off and 85% right in sign). Trends between faces are barely tested. No measured case had a halogen, a precursor or a large ligand, or was on Mo or a compound.", "Against the 7 densest layers seen in vacuum on Ru and Rh, the mean absolute error was 0.10 of a layer (17% of the mean size) in rev-vdW-DF2, 0.14 (23%) in r²SCAN+rVV10, 0.10 (17%) in optB88-vdW and 0.08 (14%) in RPBE. Ours end where one more molecule binds by under 30 kT, partly at assumed temperatures, and Cl's and Br's were 56% and 31% too dense in rev-vdW-DF2, though slow sticking may limit the measured ones. Against 2 measured falls of binding with coverage on Ru, the mean absolute error was 0.18 eV (41% of the mean size) in rev-vdW-DF2, 0.15 (34%) in r²SCAN+rVV10, 0.18 (40%) in optB88-vdW and 0.07 (16%) in RPBE. So rev-vdW-DF2 met our pass mark (20% in the layers, and 0.2 eV and 50% in the falls). No measured case was of a large ligand, or on Mo or a compound.", "For 42 random fragments and faces, a search twice as long from another seed differed by 0.010 eV a copy on average over 216 counts (4% of their mean change with coverage), and 0.24 at worst, where no atom of the slab had moved by over 0.8 Å. Where one had, it was 0.037 eV a copy on average over 69 counts (11% of their mean change with coverage), and 0.23 at worst.", "In 54 random cases with no spin in the narrower cells, VASP's r²SCAN+rVV10 gave the changes in a copy's mean energy with coverage within 0.011 eV of this program's on average (2.4% of their mean size), and 0.05 eV at worst."], "search": "At each count the learned potential PET-MAD began 64 to 112 relaxations, of ordered and random arrangements and of changes to the lowest. Another learned potential also ranked the lowest, with short anneals. DFT relaxed up to 4 of each count, and a lower one may exist.", "reaction": "CH4(g) → CH* + 1.5 H2(g)", "how_to_read": "A further copy's energy is the mean for those added since the row before. Structures have z from the clean slab's highest atom. Distances between copies leave out H. Only the last listed copy vibrates, with everything else still, and it needn't be a typical one.", "clean_face_in_rev-vdW-DF2": {"sides_Å": [[10.88, 0.0], [-2.72, 12.82]], "repeats_of_its_smallest_cell": 6, "work_function_eV": 4.01, "highest_atoms_Å": "Ta 2.72 0.00 -1.26; Ta 8.16 0.00 -1.26; Ta 5.44 4.28 -1.26; Ta 0.00 4.27 -1.26; Ta 2.72 8.55 -1.26; Ta 8.16 8.55 -1.26; Al 5.44 0.00 -1.05; Al 0.00 0.00 -1.05; Al 8.16 4.28 -1.05; Al 2.72 4.27 -1.05; Al 5.44 8.55 -1.05; Al 0.00 8.55 -1.05; Al 6.80 2.14 0.00; Al 1.36 2.14 0.00; Al -1.36 6.41 0.00; Al 4.08 6.41 0.00; Al 6.80 10.69 0.00; Al 1.36 10.69 0.00; Al 4.08 2.14 0.00; Al 9.52 2.14 0.00; Al 6.80 6.41 0.00; Al 1.36 6.41 0.00; Al 4.08 10.69 0.00; Al -1.36 10.69 0.00"}, "layers": [{"copies": 1, "per_nm²": 0.7, "each_further_copy_eV": {"rev-vdW-DF2": 1.43, "r²SCAN+rVV10": 1.62, "optB88-vdW": 1.36, "RPBE": 1.81, "range": "0.45 eV, 29% of their mean size (0.26 eV without RPBE)", "signs": "agree"}, "in_rev-vdW-DF2": {"copies_by_their_bonds": {"C to 2 Al and 1 Ta": 1}, "bonds_to_the_slab_Å": {"C–Al": "1.93", "C–Ta": "2.28"}, "mean_bader_charge_e": -1.83, "work_function_eV": 4.07, "largest_move_of_a_slab_atom_Å": 0.23, "the_last_copy's_wavenumbers_cm-1": "301 532 545 636 660 3049", "structure_Å": "C 5.44 5.49 0.80; H 5.44 5.00 1.78"}}, {"copies": 3, "per_nm²": 2.2, "each_further_copy_eV": {"rev-vdW-DF2": 1.35, "r²SCAN+rVV10": 1.53, "optB88-vdW": 1.28, "RPBE": 1.74, "range": "0.46 eV, 31% of their mean size (0.25 eV without RPBE)", "signs": "agree"}, "mean_of_all_copies_eV": {"rev-vdW-DF2": 1.38, "r²SCAN+rVV10": 1.56, "optB88-vdW": 1.31, "RPBE": 1.76}, "in_rev-vdW-DF2": {"copies_by_their_bonds": {"C to 2 Al and 1 Ta": 3}, "bonds_to_the_slab_Å": {"C–Al": "1.92 to 1.95", "C–Ta": "2.22 to 2.33"}, "to_the_nearest_other_copy_Å": "5.11 to 5.94", "mean_bader_charge_e": -1.83, "work_function_eV": 4.12, "largest_move_of_a_slab_atom_Å": 0.27, "the_last_copy's_wavenumbers_cm-1": "348 525 535 662 679 3038", "structure_Å": "C 5.42 5.46 0.76; H 5.42 5.00 1.76; C 8.14 9.79 0.82; H 8.16 9.30 1.80; C -0.02 3.07 0.76; H -0.02 3.55 1.75"}}, {"copies": 6, "per_nm²": 4.3, "each_further_copy_eV": {"rev-vdW-DF2": 1.6, "r²SCAN+rVV10": 1.76, "optB88-vdW": 1.56, "RPBE": 2.02, "range": "0.46 eV, 27% of their mean size (0.20 eV without RPBE)", "signs": "agree"}, "mean_of_all_copies_eV": {"rev-vdW-DF2": 1.49, "r²SCAN+rVV10": 1.66, "optB88-vdW": 1.43, "RPBE": 1.89}, "in_rev-vdW-DF2": {"copies_by_their_bonds": {"C to 2 Al and 1 Ta": 5, "C to 3 Al and 1 Ta": 1}, "bonds_to_the_slab_Å": {"C–Al": "1.93 to 2.13", "C–Ta": "2.14 to 2.26"}, "to_the_nearest_other_copy_Å": "3.37 to 3.70", "work_function_eV": 4.02, "largest_move_of_a_slab_atom_Å": 0.39, "the_last_copy_is_bonded": "C to 3 Al and 1 Ta", "the_last_copy's_wavenumbers_cm-1": "422 485 530 644 691 2963", "structure_Å": "C 8.31 9.59 0.77; H 8.33 9.16 1.78; C 2.71 1.17 0.80; H 2.68 0.67 1.77; C 5.32 11.77 0.77; H 5.34 12.20 1.78; C -0.13 5.31 0.78; H -0.14 4.91 1.80; C 2.84 7.49 0.81; H 2.79 7.95 1.81; C 3.86 4.29 0.24; H 3.48 4.26 1.27"}}, {"copies": 9, "per_nm²": 6.5, "each_further_copy_eV": {"rev-vdW-DF2": 1.75, "r²SCAN+rVV10": 1.88, "optB88-vdW": 1.7, "RPBE": 2.26, "range": "0.56 eV, 30% of their mean size (0.18 eV without RPBE)", "signs": "agree"}, "mean_of_all_copies_eV": {"rev-vdW-DF2": 1.57, "r²SCAN+rVV10": 1.73, "optB88-vdW": 1.52, "RPBE": 2.01}, "in_rev-vdW-DF2": {"copies_by_their_bonds": {"C to 2 Al and 1 Ta": 5, "C to 3 Al and 1 Ta": 4}, "bonds_to_the_slab_Å": {"C–Al": "1.90 to 2.20", "C–Ta": "2.12 to 2.75"}, "to_the_nearest_other_copy_Å": "2.82 to 3.67", "work_function_eV": 3.96, "largest_move_of_a_slab_atom_Å": 0.47, "the_last_copy_is_bonded": "C to 2 Al and 1 Ta", "the_last_copy's_wavenumbers_cm-1": "339 535 552 639 701 3031", "structure_Å": "C 2.70 1.08 0.71; H 2.77 0.64 1.71; C 5.41 11.77 0.82; H 5.27 12.19 1.83; C 8.08 7.50 0.86; H 8.26 7.91 1.86; C 5.93 0.91 0.45; H 5.92 0.29 1.36; C -0.68 9.28 0.28; H -0.59 8.76 1.24; C 2.48 9.56 0.76; H 2.43 9.09 1.75; C 7.03 4.41 0.25; H 7.36 4.47 1.30; C 3.93 4.22 0.26; H 3.55 4.17 1.29; C 0.17 5.33 0.80; H 0.21 4.87 1.79"}}, {"copies": 12, "per_nm²": 8.6, "mean_of_all_copies_eV": {"rev-vdW-DF2": 1.64, "r²SCAN+rVV10": 1.79, "optB88-vdW": 1.59, "RPBE": 2.1}, "in_rev-vdW-DF2": {"copies_by_their_bonds": {"C to 3 Al and 1 Ta": 7, "C to 2 Al and 1 Ta": 3, "C to 4 Al and 1 Ta": 2}, "bonds_to_the_slab_Å": {"C–Al": "1.86 to 2.40", "C–Ta": "2.17 to 2.59"}, "to_the_nearest_other_copy_Å": "2.76 to 3.63", "work_function_eV": 3.76, "largest_move_of_a_slab_atom_Å": 1.32, "the_last_copy_is_bonded": "C to 3 Al and 1 Ta", "the_last_copy's_wavenumbers_cm-1": "373 524 628 782 810 2938", "structure_Å": "C 9.42 7.50 0.62; H 9.60 8.13 1.51; C 6.33 0.45 0.28; H 6.15 0.12 1.33; C 6.21 7.93 0.33; H 5.99 8.60 1.18; C 0.05 3.94 0.90; H 0.86 3.93 1.66; C 2.74 1.80 0.49; H 2.74 1.66 1.59; C 10.04 0.80 0.36; H 10.23 0.27 1.33; C 7.99 9.99 0.83; H 8.02 9.51 1.81; C 3.06 9.71 0.70; H 3.02 9.22 1.69; C 0.11 11.88 0.79; H 0.06 12.26 1.82; C 1.38 7.48 0.41; H 1.36 7.96 1.40; C 6.88 4.93 0.28; H 6.99 4.37 1.23; C 3.81 4.89 0.36; H 3.75 4.37 1.34"}}, {"copies": 13, "per_nm²": 9.3, "mean_of_all_copies_eV": {"rev-vdW-DF2": 1.68, "r²SCAN+rVV10": 1.81, "optB88-vdW": 1.62, "RPBE": 2.11}, "in_rev-vdW-DF2": {"copies_by_their_bonds": {"C to 3 Al and 1 Ta": 6, "C to 2 Al and 1 Ta": 4, "C to 4 Al and 1 Ta": 2, "C to 2 Al": 1}, "bonds_to_the_slab_Å": {"C–Al": "1.86 to 2.33", "C–Ta": "2.14 to 2.54"}, "to_the_nearest_other_copy_Å": "2.78 to 3.30", "work_function_eV": 4.13, "largest_move_of_a_slab_atom_Å": 1.5, "the_last_copy_is_bonded": "C to 2 Al and 1 Ta", "the_last_copy's_wavenumbers_cm-1": "399 533 608 651 698 3027", "structure_Å": "C 10.14 0.30 0.38; H 10.48 -0.28 1.28; C 6.32 0.32 0.35; H 5.85 -0.24 1.19; C 3.05 9.61 0.74; H 2.92 9.17 1.74; C 6.30 7.71 0.28; H 6.24 8.25 1.24; C 8.42 1.84 2.75; H 8.31 2.55 3.58; C 0.16 11.85 0.79; H 0.16 12.25 1.81; C 6.25 3.37 0.48; H 6.11 4.04 1.35; C 0.22 3.29 0.84; H 0.55 3.86 1.73; C 8.98 5.02 0.33; H 8.99 4.61 1.36; C 3.01 1.79 0.46; H 2.93 1.67 1.57; C 0.91 7.59 0.34; H 0.91 8.14 1.30; C 3.69 5.01 0.38; H 3.80 4.56 1.38; C 8.14 9.73 0.81; H 8.05 9.26 1.79"}}, {"copies": 14, "per_nm²": 10.0, "mean_of_all_copies_eV": {"rev-vdW-DF2": 1.72, "r²SCAN+rVV10": 1.85, "optB88-vdW": 1.66, "RPBE": 2.15}, "in_rev-vdW-DF2": {"copies_by_their_bonds": {"C to 3 Al and 1 Ta": 8, "C to 2 Al and 1 Ta": 5, "C to 2 Al": 1}, "bonds_to_the_slab_Å": {"C–Al": "1.87 to 2.18", "C–Ta": "2.10 to 2.60"}, "to_the_nearest_other_copy_Å": "2.75 to 3.35", "mean_bader_charge_e": -1.96, "work_function_eV": 4.2, "largest_move_of_a_slab_atom_Å": 1.51, "the_last_copy_is_bonded": "C to 2 Al", "the_last_copy's_wavenumbers_cm-1": "185 446 582 604 711 3023", "structure_Å": "C 8.99 5.03 0.27; H 9.05 4.67 1.31; C 3.62 5.05 0.39; H 3.76 4.58 1.38; C 0.49 3.58 0.76; H 0.98 4.01 1.65; C 0.19 11.92 0.85; H 0.22 12.34 1.86; C 6.29 7.62 0.32; H 6.30 8.18 1.27; C 6.37 0.65 0.39; H 6.03 -0.08 1.15; C 6.26 3.62 0.49; H 6.09 4.31 1.34; C 3.03 1.83 0.43; H 2.94 1.71 1.53; C 10.31 0.68 0.44; H 10.53 -0.08 1.22; C 5.63 11.65 0.99; H 5.56 11.93 2.05; C 2.84 9.50 0.80; H 2.63 9.17 1.83; C 0.84 7.61 0.31; H 0.80 8.17 1.25; C 8.45 9.47 0.77; H 8.34 9.08 1.79; C 8.54 2.31 2.77; H 8.44 3.08 3.55"}}], "denser_layers": "With 15 copies PET-MAD's relaxations left no such layer: two copies came within bonding distance (64 starts). DFT didn't try that count. So the last row is where the search ended, and a real layer may saturate before or after it.", "whether_the_methods_agree_on_further_copies": {"margin_eV": 0.05, "on_each_member's_sign": {"agree": 4, "disagree": 0}, "on_each_pair's_order": {"agree": 6, "disagree": 0}}, "doubts": ["Some of these results are doubtful; see the notes after them."], "notes_on_the_results": {"doubts": ["With 12, 13, 14 in the cell, atoms of the slab move by up to 1.5 Å, which the listed structures don't show. So those energies include a lifting of atoms or a rebuilding of the face, which wasn't searched for itself. They can lie several eV a cell above the lowest, so no further copy's energy is listed between such a row and the next."]}, "run_times": ["a search for a fragment's layers with the learned potential PET-MAD (120 atoms): 2,515 s on 16 vCPUs (AMD EPYC).", "anneals by molecular dynamics, and relaxations with a learned potential, and not DFT, 7 runs (86 to 112 atoms): 90 to 123 s each on one shared H100.", "relaxations with a learned potential, and not DFT, 7 runs (86 to 112 atoms): 1 to 2 s each on one shared H100.", "rev-vdW-DF2 relaxation of a slab in our DFT code, 27 runs (84 to 112 atoms): 35 to 231 s each on 16 vCPUs (AMD EPYC, Intel Xeon).", "rev-vdW-DF2 single point on a slab in our DFT code, with a search for lower electronic states, 9 runs (84 to 112 atoms): 18 to 429 s each on 16 vCPUs (AMD EPYC).", "r²SCAN+rVV10 single point on a slab in our DFT code, with a search for lower electronic states, 8 runs (84 to 112 atoms): 126 to 264 s each on 16 vCPUs (AMD EPYC).", "optB88-vdW single point on a slab in our DFT code, with a search for lower electronic states, 8 runs (84 to 112 atoms): 29 to 88 s each on 16 vCPUs (AMD EPYC).", "RPBE single point on a slab in our DFT code, with a search for lower electronic states, 8 runs (84 to 112 atoms): 28 to 74 s each on 16 vCPUs (AMD EPYC, Intel Xeon).", "rev-vdW-DF2 force constants of an adsorbate by finite differences in our DFT code, 7 runs (86 to 112 atoms): 247 to 384 s each on 16 vCPUs (AMD EPYC)."]}